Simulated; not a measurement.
{"formula": "TiO2", "space_group": "I4_1/amd", "property": "point defect", "of": {"defect": "interstitial Pd"}, "method": {"name": "HSE06 supercell at one k-point, with the atoms relaxed from where r²SCAN left them after a search in PBEsol, and corrected for its size, with r²SCAN's changes of energy in a larger supercell of 144 atoms", "program": "VASP 6.6.1, with our DFT code for the band gap and the permittivities, and pydefect 0.10.1 for the correction", "known_error": "Twelve levels of V to Ni in five semiconductors, none an oxide or halide, lay 0.2 eV too near the valence band on average and up to 0.75; those tests had no larger supercell, no relaxation in the hybrid and no 4d or 5d guest. This method failed a later check on impurities of many sorts, though it would have passed without the cases in Ge. It missed 11 of 52 measured levels, and we allowed at most a fifth. With each missed one put at a band edge, it was off by 17% of the gap on average, and a guess of mid-gap by 24%. That leaves out 54 more, which it hadn't settled or hadn't been run for. Of the 33 in hosts other than Ge it missed 2, and was off by 9%, against that guess's 24%."}, "notes": ["Charges from +4 to 0 were calculated, in a supercell of 72 atoms whose images lie 9.6 Å apart. There, at one mean-value k-point, away from Γ, VASP relaxed 17 defect structures with PBEsol, and then, with r²SCAN, the best at each charge that the defect held. A relaxation stops, often at its first step in the second functional, once it is predicted to gain under 4 meV more in the first or 8 meV in the second, and that gain is counted. One that runs out of steps may have up to 50 meV left. The size correction (after Kumagai and Oba) uses a static permittivity of 27 to 57 by axis.", "No charge more positive than +4 was calculated, though it may reach one, so a level may be missing. Each charge's spin was chosen at a k-point that splits degenerate levels, and in PBEsol unless another came close there, so a higher one may be the true one. Only its likeliest places were calculated, so a lower one may have been missed. Only the nearest neighbours are listed, so longer bonds may be left out.", "In such a compound of Ti, HSE06's gap may be too wide as well as too narrow, and the levels' depths err with it.", "The remaining notes are on the crystal's structure and ground state.", "The gap in r²SCAN is typically 20 to 30% too narrow, by our tests."], "caution": "Some of these results are doubtful; see the notes after them.", "structure": {"origin_choice": 2, "cell": {"a": 3.778, "c": 9.583}, "sites": [["Ti", "4a", 0, 0.75, 0.125], ["O", "8e", 0, 0.25, 0.0823]], "relaxed_in": "r²SCAN", "starting_structure": "a measured one from the Crystallography Open Database"}, "values": {"host_band_gap_eV": 3.67, "stable_charges": [4, 2, 1, 0], "further_charges_may_be_stable": true, "transition_levels": [{"charges": "+4/+2", "above_valence_band_eV": 1.36, "below_conduction_band_eV": 2.3}, {"charges": "+2/+1", "above_valence_band_eV": 3.04, "below_conduction_band_eV": 0.62}, {"charges": "+1/0", "above_valence_band_eV": 3.53, "below_conduction_band_eV": 0.14}]}, "ground_state": {"method": "r²SCAN", "program": "our DFT code", "energy_above_hull_meV_per_atom": 0, "magnetic_order": "none"}, "notes_on_the_results": {"notes": ["VASP then relaxed the perfect cell and five of the defect's structures in HSE06, on the same lattice. The perfect cell's atoms moved by up to 0.01 Å, which gained 0.03 eV, and the defect's structures were given the same moves beforehand. The valence-band top is the perfect cell's highest level, moved by r²SCAN's step from its k-point to the true top. The gap of 3.67 eV is HSE06's by our DFT code on r²SCAN's structure, plus the 0.03 eV by which relaxing widened it at the cell's k-point.", "With r²SCAN, VASP also relaxed the states that are stable or nearly so in a larger supercell, of 144 atoms whose images lie 12.2 Å apart, and corrected them likewise. That changed their energies by +0.08 eV at +4, +0.11 eV at +3, +0.02 eV at +2, −0.02 eV at +1 and −0.03 eV at 0. HSE06 wasn't run in that cell, and its energies at those charges are given the same changes.", "As the Fermi level rises through the gap, the defect's charge goes from +4 to +2, then +1, then 0. (+4/+2) lies 1.36 eV above the valence-band top and 2.30 eV below the conduction-band bottom. It takes more than one electron at once (negative U), and there the charge +3 lies 0.47 eV higher. (+2/+1) lies 3.04 eV above the valence-band top and 0.62 eV below the conduction-band bottom. (+1/0) lies 3.53 eV above the valence-band top and 0.14 eV below the conduction-band bottom. No negative state was found to be stable in the gap.", "Counting from the valence-band top, the study from r²SCAN's energies, in HSE06's gap of 3.64 eV on r²SCAN's structure, has (+4/+2) at 1.39 eV; (+2/+1) at 2.89 eV; (+1/0) at 3.21 eV.", "At a charge of +2, it has 4 O at 2.00 Å. At a charge of +1, with one unpaired electron and 66% of the atoms' spin on one Pd, it has 4 O at 2.12 Å. At a charge of 0, it has 4 O at 2.09 to 2.37 Å. At a charge of +4, it has 6 O at 1.94 to 2.00 Å.", "The defect's own relaxation in HSE06 gained 0.06 eV at +4, 0.03 eV at +3, 0.01 eV at +2, 0.01 eV at +1 and 0.01 eV at 0.", "The following capture's numbers are only for information, and aren't settled, since one of its two states isn't counted as stable. At a charge of +3 the defect can capture a hole from the valence-band top, which frees 1.84 eV. The atoms then move, by 14.7 amu^½ Å in mass-weighted distance, and give 2.45 eV to phonons, which is more than that, so it gives off no light. Of that relaxation, 0.25 eV is the correction for the cell's size, mostly for the ions' polarisation beyond it. The motion and its forces are only those within the cell. By the forces that set off that motion, the phonons' mean energy is 18 meV, and so the Huang–Rhys factor is 135. The two states' parabolas cross 0.04 eV up, which is the classical barrier to capture without light. Any error in HSE06's gap passes into these energies. This capture is at the level (+4/+3), 1.84 eV above the valence-band top and 1.83 eV below the conduction-band bottom. That isn't among the levels above, since the state at a charge of +3 misses being stable by 0.47 eV where it comes nearest. In that state, with one unpaired electron and 54% of the atoms' spin on one Pd, it has 4 O at 1.91 to 1.97 Å.", "Where Pd has a partly filled d or f shell, its levels are less sure, since its starting structures and spins come from semilocal functionals, and a hybrid too can misplace such a shell. No run was made at a negative charge, since the search stops where PBEsol shows no level of the defect's own for more electrons, so such a state isn't ruled out.", "The functionals r²SCAN and HSE06 agree that this defect can turn positive (a donor level), and that it is stable at a charge of +4, +2, +1 and 0. A level counts here however deep it is, and needn't dope the crystal. Further charges may be stable in each. Of the levels that can be compared, (+1/0) differs most: r²SCAN and HSE06 put it 88% and 96% of the way up their gaps, and differ by 8% of the gap. These results aren't independent: the hybrid starts from r²SCAN's structures and spins and tries no other charge, and r²SCAN takes HSE06's band edges. The defect wasn't calculated in DD-RSH-CAM.", "Across a series of dopants between the atoms in this crystal, r²SCAN, HSE06 and DD-RSH-CAM mostly agree on the trend of the levels that all three give as values. Among 14 dopants, 55 pairs of those levels have the same charges and lie at least 5% of the gap apart in some functional, and all three put 48 of these pairs in the same order. That leaves out any level that one of them doesn't settle, on which they may agree less. On whether a dopant can turn positive, negative, both or neither anywhere in the gap, they agree for 9 of the 9 whose stable charges all three give."]}, "run_times": {"this_property": ["Our DFT code, r²SCAN single point (6 atoms, 147 k-points): 3 s on 4 vCPUs (AMD EPYC).", "Our DFT code, HSE06 single point with band energies (6 atoms, 147 k-points, bands at 5 k-points): 23 s on 16 vCPUs (AMD EPYC).", "Our DFT code, r²SCAN single point with band energies (6 atoms, 243 k-points, bands at 4 k-points): 7 s on 4 vCPUs (AMD EPYC).", "Our DFT code, r²SCAN DFPT Γ-point phonons, permittivity and Born charges with their ground state (6 atoms, 200 k-points, further k-points of its own for the field's response): 23 s on 4 vCPUs (Intel Xeon).", "pydefect, finite-size charge corrections, 28 runs: 2 to 3 s each on 4 vCPUs (AMD EPYC), summing to 62 s.", "Its runs, timed or not, include those on the perfect crystal, and the semilocal search for the defect's structures."]}}